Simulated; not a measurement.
{"formula": "Am3CmZr4O14", "space_group": "R-3m", "property": "electric field gradients and quadrupole couplings", "method": {"name": "r²SCAN", "program": "dft", "known_error": "In our tests on 74 crystals, none a known magnet or with a U, 83 quadrupole couplings lay typically 10% from the measured ones, but small ones can be far off, and in four salts with nearly degenerate d orbitals Fe's Mössbauer splittings were mostly 1.6 to 3 times too large."}, "notes": ["The gradients are for atoms at rest. Vzz is the tensor's principal value of largest size. A coupling is the size of eQVzz/h, for the isotope's tabulated quadrupole moment Q (Stone, IAEA, INDC(NDS)-0833, 2021). A site's number counts its element's sites in the structure's order.", "Spin–orbit coupling is left out, which can move the gradients at and beside Am and Cm. In our tests it moved some heavy elements' by next to nothing, and Bi's in Bi₂Se₃ by over half.", "The gradients are those of the magnetic state, whose order, uneven filling of the orbitals or slight distortion can give a site a gradient or an asymmetry that the structure's symmetry forbids. Where it makes a site's atoms differ, the largest is given. An NQR line leaves out the hyperfine field of that order, which would split it.", "The remaining notes are on the crystal's structure and ground state.", "Nearly all the compounds of Am and Cm from which the hull is built are copies of like elements' compounds, so a missing competing phase is likelier than usual.", "A partly filled 5f shell has several states in r²SCAN, and a calculation can end in one that is up to 0.1 eV per atom above the lowest, with another gap and another ranking of the magnetic orders. In our tests against measurement, r²SCAN bound trivalent americium too weakly, by about 0.8 eV for each Am atom, and tetravalent by 0.4. So it can make americium divalent where it really isn't.", "The ground state's moments on americium are the spins alone, without the orbital moments that spin–orbit coupling brings. In trivalent americium, the usual kind, the orbital moment cancels the spin, so americium may really have no moment.", "r²SCAN puts the filled 5f levels of americium too high and the empty ones too low, so the real gap may be much wider than r²SCAN's, as it was by 1.5 to 2 eV in our tests of three dioxides.", "With spin–orbit coupling a gap in r²SCAN is usually too narrow, so it needn't be nearer the real one than the gap without.", "r²SCAN can choose the wrong magnetic order, or give one to a crystal that really has none."], "caution": "Some of these results are doubtful; see the notes after them.", "values": {"sites": {"Am": {"Vzz_1e21_V_per_m2": null}, "Cm": {"Vzz_1e21_V_per_m2": null}, "Zr1": {"Vzz_1e21_V_per_m2": 14.1, "asymmetry": 0.0, "isotope": "91Zr", "quadrupole_coupling_size_MHz": 60.1, "highest_NQR_line_MHz": 18.0}, "Zr2": {"Vzz_1e21_V_per_m2": 14.1, "asymmetry": 0.05, "isotope": "91Zr", "quadrupole_coupling_size_MHz": 59.9, "highest_NQR_line_MHz": 18.0}, "O1": {"Vzz_1e21_V_per_m2": -0.48, "asymmetry": 0.0, "Vzz_axis": "along c (towards a neighbouring Cm)", "isotope": "17O", "quadrupole_coupling_size_MHz": 0.298, "highest_NQR_line_MHz": 0.089}, "O2": {"Vzz_1e21_V_per_m2": 2.78, "asymmetry": 0.9, "Vzz_axis": "at 64° to its shortest bond (to Zr)", "isotope": "17O", "quadrupole_coupling_size_MHz": 1.72, "highest_NQR_line_MHz": 0.462}, "O3": {"Vzz_1e21_V_per_m2": 2.64, "asymmetry": 0.98, "isotope": "17O", "quadrupole_coupling_size_MHz": 1.63, "highest_NQR_line_MHz": 0.434}}}, "structure": {"cell": {"a": 7.537, "c": 18.492}, "sites": [["Am", "9d", 0.5, 0, 0.5], ["Cm", "3a", 0, 0, 0], ["Zr", "3b", 0, 0, 0.5], ["Zr", "9e", 0.5, 0, 0], ["O", "6c", 0, 0, 0.1255], ["O", "18h", 0.1404, 0.8596, 0.4452], ["O", "18h", 0.1405, 0.8595, 0.6947]], "relaxed_in": "r²SCAN", "starting_structure": "a guess, made by putting other elements into another crystal's structure, with its cell estimated from like compounds, by learned potentials and a fit to DFT's volumes"}, "ground_state": {"method": "r²SCAN", "program": "dft", "energy_above_hull_meV_per_atom": 0, "magnetic_order": "ferrimagnetic"}, "notes_on_the_results": {"notes": ["In 10²¹ V/m², Vzz comes out as −36.0 (asymmetry 0.01) at Am and −39.1 (asymmetry 0.00) at Cm. That isn't given as a value, since the f shell may be partly filled, and this calculation can't be relied on for which of its orbitals are filled.", "By Löwdin's projections, O1's p orbital along the axis of Vzz holds 1.63 electrons, and the two across it 1.62 each on average; O2's p orbital along the axis of Vzz holds 1.64 electrons, and the two across it 1.67 each on average; O3's p orbital along the axis of Vzz holds 1.64 electrons, and the two across it 1.67 each on average. These counts move charge from anions to cations, so they compare only between sites with like neighbours, and to about 0.03 electron. In our tests an imbalance of under 0.2 electron followed the gradient poorly.", "Where the asymmetry is near 1, Vzz's sign and axis say little."]}, "run_times": {"this_property": ["r²SCAN single point with electric field gradients (22 atoms, 5×5×5 k-mesh, spin-polarised): 39 s on 16 vCPUs (Intel Xeon).", "r²SCAN single point (22 atoms, 5×5×5 k-mesh, spin-polarised): 37 s on 16 vCPUs (Intel Xeon).", "Together these used 20 vCPU-minutes."]}}